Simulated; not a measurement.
{"formula": "Pd3PtZn", "space_group": "C2/c", "property": "optical response and colour of a metal", "method": {"name": "r²SCAN", "program": "dft", "known_error": "In our tests on 21 metals, its reflectance near 633 nm missed the measured one by 4 percentage points in the median, but by 19 to 28 in copper, TiN and AuAl₂, and in an earlier test by 38 in VN."}, "notes": ["The spectrum is that of independent particles, without local fields or spin–orbit coupling. The free electrons' damping isn't calculated, but taken as 0.1 eV. The transitions between bands are smeared by 0.1 eV, and their lifetimes, which would smooth peaks and dips, are left out.", "A reflectance is a flat surface's at normal incidence, and the colour is that of its mirror reflection in daylight. They and ε are means over polarisations. The film is free-standing and has that mean ε, and the sunlight is AM1.5G. The sphere is far smaller than the wavelength, and a value for a range is a mean over photon energy.", "The lowest plasmon is taken as the first energy at which ε₁ rises through zero with an ε₂ under 2, or under 5 if that zero is sharp."], "values": {"unscreened_plasma_energy_of_free_electrons_eV": 3.3, "least_unscreened_plasma_energy_over_polarisations_eV": 2.72, "polarisation_of_plasmon_and_onset": "in the direction in which the crystal conducts best", "lowest_plasmon_eV": null, "interband_onset_eV": null, "reflectance_percent": {"450 nm": 60, "550 nm": 64, "633 nm": 67, "650 nm": 68}, "permittivity_at_633_nm": {"ε1": -12, "ε2": 23}, "interband_ε2": {"0.5 eV": 106, "0.75 eV": 76, "1 eV": 53, "1.25 eV": 46, "1.5 eV": 38, "2 eV": 22, "3 eV": 12, "5 eV": 5.5}, "plasmonic_quality_−ε1/ε2_at_633_nm": 0.55, "colour_CIELAB": {"L*": 84, "a*": 0, "b*": 4, "C*": 4}, "sunlight_absorbed_by_an_opaque_piece_percent": 32, "daylight_through_a_10_nm_film_percent": 21, "width_of_hyperbolic_range_eV": 0.0, "absorption_of_a_small_sphere_in_water_um2_per_um3": {"400 to 700 nm": 16, "700 to 1350 nm": 3.4}, "mean_interband_ε2_from_800_to_2500_nm": 60}, "structure": {"cell": {"a": 4.726, "b": 13.813, "c": 4.747, "beta": 108.65}, "sites": [["Pd", "4e", 0, 0.0512, 0.25], ["Pd", "4e", 0, 0.2485, 0.25], ["Pd", "4e", 0, 0.4477, 0.25], ["Pt", "4e", 0, 0.8487, 0.25], ["Zn", "4e", 0, 0.6489, 0.25]], "relaxed_in": "r²SCAN", "starting_structure": "a calculated one from the Alexandria database"}, "ground_state": {"method": "r²SCAN", "program": "dft", "energy_above_hull_meV_per_atom": 21, "magnetic_order": "none", "kind_of_order_is_decided_in_this_method": false}, "notes_on_the_results": {"notes": ["The free electrons' plasma energy is 3.30 eV (3.9 nearly perpendicular to the ab plane, 3.2 at 6° from a and 2.7 along b). The plasmon is given for light polarised in the direction in which the crystal conducts best. That polarisation's ε₁ first rises through zero at 7.46 eV, but with an ε₂ of 3.3 that is too damped to count as a plasmon. With such a loss a zero counts only if its width is under a fifth of its energy, and this one's width is more than that energy. That polarisation has no plasmon up to 24 eV.", "For light polarised in the direction in which the crystal conducts best, the ε₂ of the transitions between bands is already over 1 at 0.3 eV, the lowest energy that is looked at, so no onset is given.", "At 633 nm, depending on the polarisation, the reflectance runs from 65 to 69%, a contrast of 4 points.", "The absorption of a small sphere of it in water has no strong, clear peak between 0.5 and 5 eV, but rises to 90 μm² per μm³ by 5 eV. The sphere's plasmon needs ε₁ near −3.5 and a small ε₂.", "From 7.12 eV to 7.53 eV, ε₁ is negative for one polarisation and positive for another, and that is the widest of several such stretches. But to count as hyperbolic it has to be larger in size than ε₂ in both, and no such range is 0.05 eV wide. Within that stretch it comes nearest at 7.35 eV, where ε is −0.15 + 3.4i at 52° from c and 0.15 + 3.3i at 34° from a."]}, "run_times": {"this_property": ["r²SCAN single point with independent-particle optics (10 atoms, 450 k-points, 171 bands, k·p interpolation between the k-points): 82 s on 16 vCPUs (AMD EPYC)."]}}